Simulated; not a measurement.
{"formula": "VMoZn4", "space_group": "F-43m", "property": "relaxed structure and formation energy", "method": {"name": "r²SCAN", "program": "dft", "known_error": "On magnetic metals in our tests, it missed measured formation enthalpies by 0.08 eV per atom and volumes by 2% on average. Its competing phases and elements may have used any of our builds. Put on one zero, their energies agreed within 0.13 meV per atom in nine of ten, but about one magnetic run in fifty ended in another state."}, "notes": ["A learned potential took the relaxation's first steps, and DFT finished it. No distortion of lower symmetry was looked for, except any that an order of spins or orbitals brings, so the crystal may be unstable against one.", "The hull is built from a list of measured and predicted phases of these elements, in the same method. Most of those were relaxed by a learned potential and then loosely by DFT, which in a few left the potential's cell as it was.", "In our tests the cohesive energies of 22 transition metals missed by 0.4 eV per atom on average, and a compound carries its elements' errors in proportion.", "The states at the Fermi level are averaged over about 0.1 eV.", "The formation energy is relative to bcc V, bcc Mo and hcp Zn.", "Our list of phases has no other structure of this formula, so none was compared.", "r²SCAN can give a metal moments that are too large, or that the real one lacks, and can choose the wrong order."], "structure": {"cell": {"a": 6.932}, "sites": [["V", "4a", 0, 0, 0], ["Mo", "4c", 0.25, 0.25, 0.25], ["Zn", "16e", 0.625, 0.625, 0.625]], "relaxed_in": "r²SCAN", "before_relaxation": {"source": "a calculated one from the Alexandria database", "space_group": "F-43m", "cell": {"a": 6.954}, "sites": [["V", "4a", 0, 0, 0], ["Mo", "4c", 0.25, 0.25, 0.25], ["Zn", "16e", 0.6249, 0.6249, 0.6249]]}}, "values": {"formation_energy_eV_per_atom": -0.053, "energy_above_hull_meV_per_atom": 46, "cohesive_energy_eV_per_atom": 2.75, "band_gap_eV": 0.0, "states_at_fermi_level_per_eV_per_atom": 0.38, "unenhanced_sommerfeld_coefficient_mJ_per_K2_per_mol_of_atoms": 0.89, "density_g_per_cm3": 8.14, "volume_Å3_per_atom": 13.88, "magnetic_order": "ferrimagnetic", "kind_of_order_is_decided_in_this_method": true, "net_moment_μB_per_formula_unit": 0.02, "dimensions_of_bonding": 3, "is_polar": false, "nearest_neighbours_Å": {"Zn–Zn": 2.45, "Mo–Zn": 2.87, "V–Zn": 2.87}, "neighbours": {"V": "12 Zn at 2.87 Å and 4 Mo at 3.00 Å", "Mo": "12 Zn at 2.87 Å and 4 V at 3.00 Å", "Zn": "6 Zn at 2.45 Å, 3 Mo at 2.87 Å and 3 V at 2.87 Å [icosahedron]"}, "lowest_mixture_of_other_formulas": [{"formula": "MoZn3", "space_group": "Pm-3m", "share_of_atoms": 0.5, "formation_energy_eV_per_atom": -0.078, "structure_is_from": "OQMD"}, {"formula": "VZn2", "space_group": "I4/mmm", "share_of_atoms": 0.438, "formation_energy_eV_per_atom": -0.12, "structure_is_from": "Alexandria"}, {"formula": "VMo2", "space_group": "I4/mmm", "share_of_atoms": 0.062, "formation_energy_eV_per_atom": -0.131, "structure_is_from": "Alexandria"}], "energy_above_that_mixture_meV_per_atom": 46}, "run_times": {"relaxation_and_ground_state": ["The learned potential PET-OMat, first guess at the structure, which DFT may not use (6 atoms): 9 s on 4 vCPUs (AMD EPYC).", "r²SCAN single point (6 atoms, 5×5×5 k-mesh, spin-polarised): 11 s on 4 vCPUs (AMD EPYC).", "r²SCAN relaxation (6 atoms, 8×8×8 k-mesh, spin-polarised, 5 steps): 21 s on 4 vCPUs (Intel Xeon).", "r²SCAN single point, 9 runs: from 4 s (6 atoms, 7×7×7 k-mesh, light settings) to 33 s (12 atoms, 216 k-points, spin-polarised, light settings) on 4 vCPUs, summing to 2.1 min.", "r²SCAN single point, 2 runs (24 atoms, spin-polarised, light settings): 13 s (108 k-points) and 15 s (128 k-points) on 16 vCPUs (AMD EPYC).", "r²SCAN single point with band energies (6 atoms, 1,024 k-points, bands at 108 k-points, spin-polarised): 20 s on 4 vCPUs (AMD EPYC).", "Together these used 20 vCPU-minutes."]}}